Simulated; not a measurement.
{"defect": "interstitial H", "place": "2.3 Å into the amorphous Hf₀.₅Zr₀.₅O₂ from interface 2, the first interface of SiO₂ with Hf₀.₅Zr₀.₅O₂", "stack": "Hf₀.₅Zr₀.₅O₂/SiO₂ on Si(001)", "series": ["interstitial H in a stack of Hf₀.₅Zr₀.₅O₂/SiO₂ on Si(001), by its depth at interface 2, the first interface of SiO₂ with Hf₀.₅Zr₀.₅O₂"], "model": "The clean cell has 289 atoms and is 10.9 × 10.9 Å in the plane. It repeats 16 Å of Si, 6 Å of amorphous SiO₂, 10 Å of amorphous Hf₀.₅Zr₀.₅O₂ and 6 Å of amorphous SiO₂, with no vacuum. The cell is a periodic stack of 16 Å of Si(001), at its own r²SCAN lattice in the plane, and 10 Å of amorphous Hf₀.₅Zr₀.₅O₂, of about 7.5 g/cm³, with 6 Å of amorphous SiO₂ between them on each side. The channel's two faces have 24 Si–O and 4 Si–H bonds, and 2 Si–Si between their own atoms. The film has just enough oxygen to close every shell. The learned potentials NEP89 and PET-MAD melted the film and cooled it over about 160 ps, with restraints that kept the faces' chosen bonds, the layers and a small dipole, and kept it from crystallising. It was chosen from several such quenches for a clean gap and a weak field in the channel, in r²SCAN, as HfO₂/SiO₂ on Si(001), whose elements were then changed. r²SCAN made and undid 12 defects in it, to let it settle, and relaxed its atoms and its period. A real interface has many local structures, and this is only one model.", "method": "Plane-wave PAW DFT in our DFT code, with waves that fade out about a cutoff of 510 eV and end at 561, the one k-point (¼, ¼, ¼) and 0.01 eV of Gaussian smearing. The meta-GGA r²SCAN and the screened hybrid HSE06 each relaxed all the atoms, at a fixed lattice. The learned potential PET-MAD, which knows no charge, relaxed 116 starts near this site and proposed 32 forms. Rough neutral single points, and then the relaxed states' orbitals, suggested which charges could be stable with the Fermi level between about -1.6 and 2.7 eV on HSE06's scale below. No charge past ±4 was tried, nor past ±2 in a cell that differs from the clean one only by an O atom or an added H. r²SCAN relaxed the likeliest forms, and some that were built by rule, with the charge +1, 0 or −1. In each charge that it held, it also relaxed any new form among the lowest two that another learned potential found from those forms and 32 or more distortions. That search had two rounds, whose starts and forms are counted together, repeats included. The second had more and other distortions, and handed up to twice as many forms to r²SCAN. HSE06 relaxed the lowest of them and further starts, with the charge +1, 0 or −1. Each charge's lowest state was then solved again, in every functional, with a free spin and a search for lower electronic states. A charge counts only if it stays at the defect. Its periodic images are removed by this study's own solution of Komsa and Pasquarello's model, with a Gaussian charge and a fitted dipole between layers of calculated permittivity, lined up at the far atoms. As a check, HSE06 relaxed each state again in a cell of twice the area, without that search. A layer's band edges are calculated apart, in the same functional on a k-mesh, and lined up by the potential at its inner atoms. They are the bulk material's, and lack a thin layer's confinement, though a monolayer's are those of the lone sheet. A crystal's have r²SCAN's shift from spin–orbit coupling, which nothing else has, and a glass's lie in the tails of its bands. No energy has vibrations or temperature.", "known_errors": "Against 10 measured levels of dangling bonds at Si and SiC under SiO₂, HSE06 was 0.58 eV off on average (28% of the gap). That failed our check, as it did no better between like cases than predicting no change. On Si its +1/0 levels were on average 0.31 eV too low (28%), and its 0/−1 levels 0.13 eV too high (12%). On SiC those of a C adatom over a second-layer C, which may not be the measured centre, were 2.01 eV too high (62%). Against 46 measured levels of main-group defects in bulk crystals, placed in the middle of such stacks' channels, HSE06 gave a value for 43, and was 0.13 eV off on average (7% of the gap). That missed our marks, but beat predicting no change between like cases. Against 24 measured levels of transition metals placed likewise, HSE06 was 0.18 eV off on average (13% of the gap). That passed our check. Against 9 measured levels in insulators, which are less surely assigned, HSE06 gave a value for 7, and was 0.54 eV off on average (8% of the insulator's calculated gap), mostly too low. That missed our marks, but beat predicting no change between like cases. Against 36 measured valence offsets at insulators, HSE06 was 0.73 eV off on average (36% of their size), mostly too low. That missed our marks, but beat predicting no change between like cases. HSE06's isotropic hyperfine couplings were a median of 22% from 9 measured ones. That missed our marks, but beat predicting no change between like cases. This stack's HSE06 barrier for holes from Si into amorphous SiO₂, as a mean over its interfaces, is 0.60 eV (13%) under the median of 4 laboratories' measurements. This stack's HSE06 barrier for electrons from the valence edge of Si into amorphous SiO₂, as a mean over its interfaces, is 0.63 eV (15%) under the median of 2 laboratories' measurements. A 4×4 k-mesh moved r²SCAN's formation energies of seven defects by up to 0.03 eV (about 1%) in a stack on Si that is 12 Å wide, and a Si vacancy's by 0.18 eV (about 5%) in one of 11 Å. The search for forms had one round unless the method says two, and it can miss a lower one, above all in a glass. After one round, a harder search put some charge over 0.1 eV lower in r²SCAN in 18 of 70 random defects, by 0.55 eV on average (19% of those formation energies) and up to 1.3. After two, a third round did so in 8 of 50 others, by 0.47 eV on average (23% of those formation energies) and up to 1.0. A state with fewer than two unpaired electrons had our DFT code's light search for lower electronic states, and its standard one lowered none of 180 such states. In 139 defects, VASP's r²SCAN levels on the same structures differed by 0.02 eV on average (0.8% of the first layer's HSE06 gap).", "notes": ["In HSE06 these atoms have left their sites in the clean stack, by up to 2.4 Å: in charge +1 and 0, O273. The energies and levels of such a charge include that rearrangement.", "In HSE06's charge 0 the H is no atom or hydride, but still a proton on an anion, and each electron beyond charge +1 lies on the stack's own atoms beside it.", "In HSE06's charge +1 the atoms that have moved or rebonded reach nearly or right across the cell, so that form may need its own periodic images. ", "The defect may have further levels in its own layer's wider gap, since a charge whose orbital lies in the bands of Si can't be kept on it here.", "A level within about 1 eV of an edge of amorphous Hf₀.₅Zr₀.₅O₂ may be that of a carrier which the glass traps by itself, beside the defect.", "At a level outside the gap of Si, one of the two charges would in time give its carrier to those bands. It stays at the defect here, since this thin cell's gap is wider or its own atoms hold it.", "In the cell of twice the area, the stack rearranged far from the defect in charge 0, so that gives no check."], "conventions": "Edges, levels and orbitals count from each functional's own valence edge of Si, where that layer comes nearest to the defect. A formation energy has the Fermi level there, and exchanges atoms with H₂ molecules. Atoms keep their numbers in the clean stack. The near atoms' places count from the defect's centre, with z across the layers. Each is at its periodic image nearest that, so a bond may cross the cell's edge. An IAO charge is an atom's charge in our DFT code's intrinsic atomic orbitals. A distortion includes any shift of whole layers against each other, which so small a cell can exaggerate.", "band_edges_eV": {"HSE06": {"Si": {"valence": 0.0, "conduction": 1.13}, "amorphous SiO₂": {"valence": -3.47, "conduction": 4.0}, "amorphous Hf₀.₅Zr₀.₅O₂": {"valence": -3.14, "conduction": 2.17}}, "HISS": {"Si": {"valence": 0.0, "conduction": 1.41}, "amorphous SiO₂": {"valence": -3.99, "conduction": 4.55}, "amorphous Hf₀.₅Zr₀.₅O₂": {"valence": -3.56, "conduction": 2.54}}, "TASK": {"Si": {"valence": 0.0, "conduction": 1.0}, "amorphous SiO₂": {"valence": -3.22, "conduction": 5.27}, "amorphous Hf₀.₅Zr₀.₅O₂": {"valence": -2.87, "conduction": 2.12}}, "r²SCAN": {"Si": {"valence": 0.0, "conduction": 0.76}, "amorphous SiO₂": {"valence": -2.88, "conduction": 3.48}, "amorphous Hf₀.₅Zr₀.₅O₂": {"valence": -2.66, "conduction": 1.56}}, "G₀W₀ from HSE06, in the bulk crystal, on HSE06's scale, with no like correction to the defect's levels": {"known_error": "G₀W₀'s edges aren't shown to be better than the hybrids'. It has no vertex terms or vibrations, its gap of Si is 1.41 eV, or 26% over the 1.12 measured at room temperature, and a start from r²SCAN made seven crystals' gaps 6 to 15% narrower.", "Si": {"valence": -0.55, "conduction": 0.86}}}, "lowest held charges as the Fermi level rises through the gap of Si": {"HSE06": ["+1", "−1"], "HISS": ["+1", "−1"], "TASK": ["+1", "−1"], "r²SCAN": ["+1", "−1"]}, "charge_transition_levels": [{"charges": "+1/0", "eV": {"HSE06": 1.83, "HISS": 2.03, "TASK": 1.28, "r²SCAN": 1.42}, "against Si": {"over the conduction edge": ["HSE06", "HISS", "TASK", "r²SCAN"]}, "in_HSE06": {"both_charges_can_be_the_lowest": false, "note": "The two charges differ in their bonds, so the distortion and any relaxation energy include that rebonding, which may have a barrier.", "from the edges of Si, eV": {"over_valence": 1.83, "under_conduction": -0.7}, "from the edges of amorphous SiO₂, eV": {"over_valence": 5.3, "under_conduction": 2.17}, "from the edges of amorphous Hf₀.₅Zr₀.₅O₂, eV": {"over_valence": 4.97, "under_conduction": 0.34}}}, {"charges": "+1/−1", "eV": {"HSE06": 0.98, "HISS": 1.17, "TASK": 0.43, "r²SCAN": 0.58}, "against Si": {"in the gap": ["HSE06", "HISS", "TASK", "r²SCAN"]}, "in_HSE06": {"both_charges_can_be_the_lowest": true, "note": "The two charges differ in their bonds, so the distortion and any relaxation energy include that rebonding, which may have a barrier.", "from the edges of Si, eV": {"over_valence": 0.98, "under_conduction": 0.15}, "from the edges of amorphous SiO₂, eV": {"over_valence": 4.45, "under_conduction": 3.02}, "from the edges of amorphous Hf₀.₅Zr₀.₅O₂, eV": {"over_valence": 4.12, "under_conduction": 1.19}}}, {"charges": "0/−1", "eV": {"HSE06": 0.13, "HISS": 0.32, "TASK": -0.43, "r²SCAN": -0.25}, "against Si": {"in the gap": ["HSE06", "HISS"], "under the valence edge": ["TASK", "r²SCAN"]}, "in_HSE06": {"both_charges_can_be_the_lowest": false, "note": "The two charges differ in their bonds, so the distortion and any relaxation energy include that rebonding, which may have a barrier.", "from the edges of Si, eV": {"over_valence": 0.13, "under_conduction": 1.0}, "from the edges of amorphous SiO₂, eV": {"over_valence": 3.6, "under_conduction": 3.87}, "from the edges of amorphous Hf₀.₅Zr₀.₅O₂, eV": {"over_valence": 3.27, "under_conduction": 2.04}}}], "U = E(q+1) + E(q−1) − 2E(q), in eV, by q": {"0": {"HSE06": -1.7, "HISS": -1.71, "TASK": -1.71, "r²SCAN": -1.68}}, "charge_states": [{"charge": "+1", "formation_energy_eV": {"HSE06": -1.15, "HISS": -1.41, "r²SCAN": -0.69}, "in_HSE06": {"net_spin_moment_mu_B": 0, "atoms": [{"atom": "H290", "bonds_angstrom": {"O125": 0.962}, "iao_charge": 0.4}, {"atom": "O125", "bonds_angstrom": {"H290": 0.962, "Hf182": 2.061, "Hf253": 2.226}, "bond_angles_degrees": [114.7, 120.4, 124.0], "iao_charge": -0.75, "iao_charge_in_the_clean_stack": -0.79}, {"atom": "Zr174", "bonds_angstrom": {"O273": 1.975, "O193": 2.005, "O172": 2.035, "O270": 2.073, "O279": 2.467, "O137": 2.512}, "iao_charge": 1.63, "iao_charge_in_the_clean_stack": 1.64}, {"atom": "Zr208", "bonds_angstrom": {"O277": 2.068, "O286": 2.079, "O273": 2.101, "O256": 2.119, "O128": 2.17, "O200": 2.298, "O173": 2.338}, "iao_charge": 1.61, "iao_charge_in_the_clean_stack": 1.59}, {"atom": "O137", "bonds_angstrom": {"Hf204": 2.151, "Hf126": 2.22, "Zr283": 2.452, "Zr174": 2.512}, "bond_angles_degrees": [87.7, 91.4, 93.9, 97.5, 122.1, 167.0], "iao_charge": -0.88, "iao_charge_in_the_clean_stack": -0.81}, {"atom": "Zr148", "bonds_angstrom": {"O165": 1.933, "O188": 2.041, "O172": 2.074, "O159": 2.147, "O146": 2.197, "O279": 2.492}, "iao_charge": 1.59, "iao_charge_in_the_clean_stack": 1.63}, {"atom": "O263", "bonds_angstrom": {"Hf182": 2.021, "Zr144": 2.048, "Zr274": 2.093}, "bond_angles_degrees": [110.3, 111.0, 123.6], "iao_charge": -0.77, "iao_charge_in_the_clean_stack": -0.81}, {"atom": "Hf182", "bonds_angstrom": {"O164": 1.964, "O263": 2.021, "O286": 2.045, "O125": 2.061, "O215": 2.281, "O273": 2.303}, "iao_charge": 1.62, "iao_charge_in_the_clean_stack": 1.55}], "new_bonds_angstrom": {"O121–Hf239": 2.37, "O125–Hf253": 2.23, "O125–H290": 0.96, "O137–Zr174": 2.51, "O137–Zr283": 2.45, "O142–Zr144": 2.61, "Zr174–O273": 1.98, "Hf182–O273": 2.3, "O195–Zr260": 2.47, "O225–Zr274": 2.68}, "broken_bonds_angstrom": {"O125–Zr174": 3.83, "O125–Zr208": 4.41, "O137–Zr148": 2.87, "Zr174–O263": 3.35, "Hf182–O195": 2.87, "Hf239–O273": 4.42, "O273–Zr274": 3.28, "O273–Zr283": 3.76}, "largest_move_of_a_host_atom_angstrom": {"within 5 Å": 2.75, "beyond": 0.89}, "included_correction_for_periodic_images_eV": -0.25, "near_atoms_angstrom": {"H290": [0.67, 0.55, -0.24], "O125": [0.52, 1.46, -0.52], "O265": [0.8, -2.01, 0.53], "O273": [-2.01, 0.75, 0.83], "O270": [0.54, 0.12, 2.37], "O252": [-0.17, -1.14, -2.3], "Hf182": [-1.39, 2.12, -0.91], "O286": [-2.28, 0.43, -1.65], "O277": [-2.08, -1.97, -0.02], "O197": [2.8, 0.98, 0.55], "Zr230": [-0.4, -2.88, -0.93], "Zr174": [-1.41, 0.75, 2.71], "Hf123": [0.33, -2.09, 2.51], "O163": [2.29, -0.71, -2.34], "Zr208": [-3.45, -0.43, -0.16], "Hf253": [2.29, 2.8, -0.34], "Si269": [1.25, -1.67, -3.03], "O263": [-1.48, 3.39, 0.66], "O193": [-1.43, -1.18, 3.28], "O164": [-1.04, 2.57, -2.79], "O195": [0.7, 4.04, -0.52], "O215": [-3.58, 2.67, -0.58], "O172": [-0.86, 2.31, 3.89], "O173": [-3.82, -1.37, -2.27], "O128": [-4.32, -0.55, 1.83], "O279": [-3.36, 2.25, 2.77], "Zr274": [-3.46, 3.65, 1.27], "O200": [-4.6, -2.41, -0.11], "Zr144": [-0.44, 5.15, 0.74], "O256": [-5.28, 0.46, -0.76], "O137": [-2.98, 0.44, 4.65], "Hf204": [-2.24, -1.53, 5.12], "Zr283": [-4.93, 0.78, 3.2], "Zr148": [-2.44, 3.25, 4.86], "O146": [-0.77, 4.64, 5.16], "O165": [-3.16, 4.92, 4.21], "O188": [-4.25, 2.59, 5.54], "Hf126": [-4.34, 0.67, 6.39], "O159": [-2.22, 3.63, 6.96]}}, "higher_forms_without_the_electronic_search": {"r²SCAN": [{"eV_higher": 0.41, "net_spin_moment_mu_B": 0, "new_bonds_angstrom": {"O121–Hf239": 2.4, "O125–H290": 0.97, "O137–Zr283": 2.32, "Zr174–O273": 2.02, "Hf182–O273": 2.53, "O225–Zr274": 2.79}, "broken_bonds_angstrom": {"O125–Zr208": 3.58, "Zr174–O279": 3.12, "Hf239–O273": 4.07, "Hf239–O286": 3.46, "O273–Zr274": 2.93, "O273–Zr283": 3.1}}, {"eV_higher": 0.5, "net_spin_moment_mu_B": 0, "new_bonds_angstrom": {"O121–Hf239": 2.43, "O125–H290": 0.97, "Zr174–O273": 2.14}, "broken_bonds_angstrom": {"O125–Zr208": 3.51, "Zr174–O279": 3.02, "Hf239–O273": 3.98, "Hf239–O286": 3.44}}, {"eV_higher": 0.61, "net_spin_moment_mu_B": 0, "new_bonds_angstrom": {"O121–Hf239": 2.36, "O125–Hf253": 2.04, "Hf126–O267": 2.64, "O137–Zr174": 2.52, "O137–Zr283": 2.49, "O142–Zr144": 2.57, "Zr174–O273": 1.97, "Hf182–O273": 2.3, "O195–Zr260": 2.36, "O225–Zr274": 2.67, "O265–H290": 0.98}, "broken_bonds_angstrom": {"O125–Zr174": 3.93, "O125–Zr208": 4.5, "Zr174–O263": 3.44, "Hf182–O195": 2.89, "Hf239–O273": 4.48, "Hf239–O286": 3.56, "O273–Zr274": 3.28, "O273–Zr283": 3.81}}, {"eV_higher": 0.88, "net_spin_moment_mu_B": 0, "new_bonds_angstrom": {"O121–Hf239": 2.47, "Zr174–O273": 2.18, "O190–Zr230": 2.58, "O265–H290": 0.98}, "broken_bonds_angstrom": {"O125–Zr208": 3.4, "Zr174–O279": 3.11, "Hf239–O273": 3.92, "Hf239–O286": 3.36}}, {"eV_higher": 1.09, "net_spin_moment_mu_B": 0, "new_bonds_angstrom": {"O190–Zr230": 2.73, "O265–H290": 0.97}}, {"eV_higher": 1.37, "net_spin_moment_mu_B": 0, "new_bonds_angstrom": {"O270–H290": 0.97}}]}}, {"charge": "0", "formation_energy_eV": {"HSE06": 0.67, "HISS": 0.62, "r²SCAN": 0.73}, "in_HSE06": {"net_spin_moment_mu_B": 1, "atoms": [{"atom": "H290", "bonds_angstrom": {"O125": 0.962}, "iao_charge": 0.4}, {"atom": "Zr144", "bonds_angstrom": {"O229": 2.067, "O195": 2.075, "O130": 2.128, "O158": 2.148, "O196": 2.232, "O263": 2.271}, "iao_charge": 1.39, "iao_charge_in_the_clean_stack": 1.62}, {"atom": "Hf182", "bonds_angstrom": {"O164": 1.972, "O125": 2.088, "O286": 2.139, "O215": 2.154, "O263": 2.188, "O195": 2.217}, "iao_charge": 1.47, "iao_charge_in_the_clean_stack": 1.55}, {"atom": "O125", "bonds_angstrom": {"H290": 0.962, "Hf182": 2.088, "Zr174": 2.143}, "bond_angles_degrees": [107.1, 119.2, 130.6], "iao_charge": -0.75, "iao_charge_in_the_clean_stack": -0.79}, {"atom": "Zr208", "bonds_angstrom": {"O273": 2.076, "O277": 2.091, "O256": 2.094, "O286": 2.113, "O128": 2.123, "O200": 2.292, "O173": 2.398}, "iao_charge": 1.59, "iao_charge_in_the_clean_stack": 1.59}, {"atom": "O132", "bonds_angstrom": {"Si271": 1.585, "Hf239": 2.042}, "bond_angles_degrees": [134.0], "iao_charge": -0.88, "iao_charge_in_the_clean_stack": -0.88}, {"atom": "Hf285", "bonds_angstrom": {"O234": 2.024, "O231": 2.029, "O151": 2.043, "O183": 2.046, "O225": 2.115, "O179": 2.183}, "iao_charge": 1.52, "iao_charge_in_the_clean_stack": 1.52}, {"atom": "Zr174", "bonds_angstrom": {"O172": 2.03, "O270": 2.099, "O193": 2.108, "O125": 2.143, "O273": 2.148, "O263": 2.176}, "iao_charge": 1.65, "iao_charge_in_the_clean_stack": 1.64}], "new_bonds_angstrom": {"O121–Hf239": 2.53, "O125–H290": 0.96, "Zr174–O273": 2.15}, "broken_bonds_angstrom": {"O125–Zr208": 3.48, "O132–Hf285": 3.12, "Zr174–O279": 2.99, "Hf239–O273": 4.05}, "largest_move_of_a_host_atom_angstrom": {"within 5 Å": 1.51, "beyond": 0.5}, "hirshfeld_spins": {"Zr144": 0.43, "Hf182": 0.26}, "hyperfine_couplings_MHz": [{"atom": "Zr144", "isotope": "Zr-91", "isotropic": -97.5, "principal_values": [-124.0, -89.0, -79.5]}, {"atom": "Hf182", "isotope": "Hf-177", "isotropic": 81.6, "principal_values": [69.4, 72.7, 102.6]}, {"atom": "O263", "isotope": "O-17", "isotropic": -16.1, "principal_values": [-30.4, -9.1, -8.8]}, {"atom": "O215", "isotope": "O-17", "isotropic": -6.9, "principal_values": [-13.6, -3.6, -3.4]}], "included_correction_for_periodic_images_eV": -0.01, "near_atoms_angstrom": {"H290": [0.0, 0.0, 0.0], "O125": [-0.44, 0.81, 0.28], "O265": [0.63, -2.18, 0.57], "O252": [-0.14, -1.11, -2.2], "O270": [0.68, -0.07, 2.4], "Zr174": [-1.15, 0.96, 2.3], "Hf182": [-1.42, 2.28, -0.82], "O286": [-2.38, 0.49, -1.47], "O197": [2.65, 1.01, 0.47], "O277": [-2.14, -2.0, -0.07], "Zr230": [-0.47, -3.01, -0.93], "Hf123": [0.24, -2.14, 2.63], "O195": [0.46, 3.36, -0.33], "O263": [-1.46, 2.86, 1.29], "O273": [-3.07, 0.83, 1.36], "O163": [2.33, -0.62, -2.49], "Si269": [1.23, -1.63, -2.98], "Zr208": [-3.63, -0.53, -0.11], "O193": [-1.52, -0.88, 3.27], "O164": [-1.07, 2.61, -2.74], "O215": [-3.5, 2.78, -0.57], "O172": [-0.83, 2.23, 3.85], "O173": [-3.86, -1.4, -2.33], "O158": [0.77, -4.71, -0.36], "O130": [-1.64, -4.57, -0.45], "Zr144": [-0.57, 4.86, 0.67], "O128": [-4.52, -1.0, 1.76], "O179": [2.96, 4.21, 1.13], "O200": [-4.67, -2.57, -0.24], "O256": [-5.35, 0.48, -0.72], "O229": [-0.17, 4.86, 2.69], "O231": [4.44, 3.31, -0.61], "O183": [3.23, -4.86, -1.01], "Hf239": [-5.14, 2.37, -1.76], "O234": [4.09, -4.19, 1.36], "O196": [-2.54, 5.22, 1.66], "O225": [-4.27, -5.22, -0.5], "Hf285": [4.67, 5.17, 0.16], "O151": [-5.34, 4.2, 1.73], "O132": [-5.0, 4.25, -2.56], "Si271": [-4.17, -5.34, -2.18]}}, "higher_forms_without_the_electronic_search": {"r²SCAN": [{"eV_higher": 0.48, "net_spin_moment_mu_B": 1, "new_bonds_angstrom": {"O270–H290": 0.97}}]}}, {"charge": "−1", "formation_energy_eV": {"HSE06": 0.8, "HISS": 0.94, "r²SCAN": 0.47}, "in_HSE06": {"net_spin_moment_mu_B": 0, "atoms": [{"atom": "H290", "bonds_angstrom": {"Hf182": 1.996, "Hf253": 2.187}, "bond_angles_degrees": [116.8], "iao_charge": -0.34}], "new_bonds_angstrom": {"Hf182–H290": 2.0, "Hf253–H290": 2.19}, "largest_move_of_a_host_atom_angstrom": {"within 5 Å": 0.44, "beyond": 0.11}, "localised_orbitals": [{"eV": -2.49, "spin": "both", "filling": 1.0, "share_on_the_near_atoms": 0.83, "largest_shares": {"H290": 0.45, "O195": 0.11, "O197": 0.09}}], "included_correction_for_periodic_images_eV": -0.11, "near_atoms_angstrom": {"H290": [0.59, 1.26, -0.62], "O125": [-1.89, 0.53, 0.71], "O265": [0.72, -2.17, 0.53], "O270": [0.62, 0.08, 2.28], "Hf182": [-1.24, 2.05, -0.76], "O252": [-0.15, -1.14, -2.31], "Zr174": [-1.17, 0.97, 2.5], "O277": [-2.14, -2.04, -0.16], "O197": [2.78, 0.93, 0.53], "O286": [-2.45, 0.52, -1.66], "Zr230": [-0.44, -2.98, -0.92], "Hf123": [0.29, -2.09, 2.53], "O263": [-1.36, 2.92, 1.22], "Hf253": [2.26, 2.65, -0.39], "O195": [0.36, 3.58, -0.41], "O163": [2.39, -0.8, -2.74], "Si269": [1.2, -1.73, -3.09], "O273": [-4.42, 1.52, 0.82]}}, "change of HSE06's formation energy in a cell of twice the area, eV": 0.0, "higher_forms_without_the_electronic_search": {"HSE06": [{"eV_higher": 0.05, "net_spin_moment_mu_B": 0, "new_bonds_angstrom": {"Zr174–H290": 2.1, "Hf182–H290": 2.0}, "broken_bonds_angstrom": {"Zr174–O279": 2.95}}], "r²SCAN": [{"eV_higher": 0.08, "net_spin_moment_mu_B": 0, "new_bonds_angstrom": {"Zr174–H290": 2.13, "Hf182–H290": 2.0}, "broken_bonds_angstrom": {"Zr174–O279": 2.93}}, {"eV_higher": 0.13, "net_spin_moment_mu_B": 0, "new_bonds_angstrom": {"Zr174–H290": 2.15, "Hf182–H290": 2.05, "O244–Hf253": 2.62}, "broken_bonds_angstrom": {"Zr174–O279": 2.96, "Hf253–O259": 3.03}}, {"eV_higher": 0.79, "net_spin_moment_mu_B": 0, "new_bonds_angstrom": {"Hf140–H290": 1.87, "Zr230–H290": 2.35}, "broken_bonds_angstrom": {"Zr230–O252": 3.4}}, {"eV_higher": 1.07, "net_spin_moment_mu_B": 0, "new_bonds_angstrom": {"Hf123–H290": 1.89, "Hf268–H290": 1.93}}, {"eV_higher": 1.2, "net_spin_moment_mu_B": 0, "new_bonds_angstrom": {"O121–Hf239": 2.47, "O125–H290": 0.96, "Hf126–O207": 2.52, "O137–Zr283": 2.21, "Zr174–O273": 2.08, "O225–Zr274": 2.61}, "broken_bonds_angstrom": {"O125–Zr208": 3.59, "O132–Hf285": 3.16, "Zr174–O279": 3.07, "O212–Zr283": 3.15, "Hf239–O273": 4.28, "Hf239–O286": 3.4, "O273–Zr274": 2.99}}, {"eV_higher": 1.29, "net_spin_moment_mu_B": 0, "new_bonds_angstrom": {"Zr216–H290": 1.85}}, {"eV_higher": 1.37, "net_spin_moment_mu_B": 0, "new_bonds_angstrom": {"Hf123–H290": 1.87, "O165–Zr274": 2.28, "Zr174–H290": 1.96}, "broken_bonds_angstrom": {"Zr136–O165": 2.95}}, {"eV_higher": 1.72, "net_spin_moment_mu_B": 0, "new_bonds_angstrom": {"O270–H290": 0.97}, "broken_bonds_angstrom": {"O173–Zr208": 3.29}}]}}], "agreement_of_the_functionals": {"formation_energies_of_one_sign": "3 of 3"}, "run_times": ["r²SCAN relaxation in our DFT code, 19 runs (289 to 290 atoms): 153 to 1,202 s each on 16 vCPUs (AMD EPYC, AMD EPYC 9755, Intel Xeon, Intel Xeon 6975P-C, Intel Xeon Platinum 8488C).", "search of the defect's forms with the learned potential PET-MAD, 2 runs (290 atoms): 609 to 873 s each on 16 vCPUs (AMD EPYC).", "r²SCAN single point with a search for lower states in our DFT code, 5 runs (289 to 290 atoms): 189 to 595 s each on 32 vCPUs (AMD EPYC, Intel Xeon).", "r²SCAN rough single points on the proposed forms in our DFT code, 8 runs (290 atoms): 141 to 665 s each on 16 vCPUs (AMD EPYC, Intel Xeon).", "r²SCAN relaxation in our DFT code, 9 runs (290 atoms): 17 to 47 s each on one H100.", "relaxations with a learned potential, and not DFT, 6 runs (290 atoms): 9 to 26 s each on one shared H100.", "HSE06 relaxation in our DFT code, 5 runs (289 to 290 atoms): 402 to 1,195 s each on 32 vCPUs (AMD EPYC, Intel Xeon).", "HSE06 single point with a search for lower states in our DFT code, 4 runs (289 to 290 atoms): 1,254 to 1,668 s each on 32 vCPUs (AMD EPYC).", "HISS single point with a search for lower states in our DFT code, 4 runs (289 to 290 atoms): 1,513 to 1,925 s each on 32 vCPUs (AMD EPYC, Intel Xeon).", "TASK single point with a search for lower states in our DFT code, 4 runs (289 to 290 atoms): 173 to 525 s each on 32 vCPUs (AMD EPYC, Intel Xeon).", "HSE06 single point with a search for lower states in our DFT code (290 atoms): 246 s on one H100.", "HSE06 relaxation in our DFT code (578 atoms): 70 s on one H200.", "HSE06 relaxation in our DFT code, 3 runs (579 atoms): 74 to 271 s each on one H100."]}